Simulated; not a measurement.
{"material": "amorphous SiO₂/largely crystalline HfO₂ with an oxide layer of Sr", "family": "dipole layers between amorphous silica and largely crystalline hafnia", "design": {"dopant": "Sr", "codopant": null, "share": 50}, "added_cations_1e14_per_cm2": {"Sr": 7.26}, "method": "Learned potentials made this structure. NEP89 quenched the two films, and PET-MAD relaxed them, and then, with every mass set to 25 u, melted the middle of the stack at 5000 K, held it at 3200 K for 4.5 ps, cooled it to 1400 K in 9 ps and then to 100 K, and relaxed it. r²SCAN at 500 eV (PAW, Γ point, dipole correction) then relaxed it for up to 12 steps, towards 0.12 eV/Å. Atoms tagged 0 stayed where the potentials put them, and those tagged 2 moved as one body. The undoped stacks' and crystalline oxides' values were calculated beforehand in the DFT code, with the same PAW files. A threshold shift is the vacuum step of a blank, which is the same stack with a layer of HfO₂, less this stack's.", "check_against_measurements": "This method missed its check: for six elements, differences between mean shifts were 0.32 V off, where 0.25 was allowed and predicting no change gives 0.44. That supports a large change's direction, and not its size. The other quantities are unchecked. Measured with Sr alone, in other stacks: the most negative of five caps of unknown dose (Kirsch et al., Applied Physics Letters, 2008), whose shifts were 0.25 to 0.6 V in size (Sivasubramani et al., VLSI Symposium 2007).", "limits": "There is no silicon channel, gate metal or fixed charge, and the layer was put at the interface by hand. The potentials have no explicit long-range electrostatics. PET-MAD's energies favour large dipoles more than r²SCAN's do, so it probably exaggerates differences between layers. The slab's free faces can set its gap. The melt's height is fixed by an assumed volume for each oxide, which the added thickness mostly repeats.", "note": "This is one small glass. Its step scatters from glass to glass by 0.6 to 1.2 V, depending on the layer, so only the mean of many is a prediction. A state's shares are as the DFT code divides it among the atoms, and another division would give other shares.", "zero_of_the_shifts": "The blank only adds HfO₂ to HfO₂, which should shift nothing, yet its vacuum step lies 0.26 ± 0.05 V from that of the stack with no layer, for an unknown cause. So the zero of these shifts is unsure by about that much, and those from the blank were mostly more negative than the measured ones.", "threshold_shift_of_all_cells_V": {"mean": -1.185, "standard_error": 0.085, "cells": 127, "mean_from_the_stack_with_no_layer": -0.909}, "r2SCAN": {"vacuum_step_hafnia_less_silica_eV": 0.009, "slab_gap_eV": 3.416, "highest_filled_state_shares": {"Si": 0.0, "O": 0.94, "Hf": 0.04, "Sr": 0.02}, "lowest_empty_state_shares": {"Si": 0.08, "O": 0.59, "Hf": 0.01, "Sr": 0.31}, "threshold_shift_V": -1.942, "largest_force_left_eV_per_angstrom": 0.111, "dopants": {"Sr": {"effective_coordination_number": 4.86, "oxygen_bond_angstrom": 2.528, "share_of_its_oxygens_on_Si": 0.64, "share_of_its_oxygens_on_Hf": 0.43}}, "Si_O_Si_bridges": 42, "oxygens_on_one_Si": 12, "O_O_bonds": 0}, "structure_from_the_learned_potentials": {"cell_angstrom": [10.5, 10.5, 29.0], "elements": "Si O O O O Si Si O O O Si O Si O O Si Si O Si Si O O O O O O O Si O O Si O O O O O O O Si O Si Si O O Si O Si O O O O Si O O O O Si O O O Si O O Si O O Si O O Si Si Si O Hf Hf O O O O O O O O Hf O Hf O O O O O Hf O Hf O Hf O O O O O Hf Hf O O Hf Hf O O O O O Hf Hf O O O O Hf Hf O O O O Hf Hf O O O O Hf Hf O O Hf Hf O Hf Hf O O O Hf O Sr O Sr O O O O O O Sr O Sr Sr Sr Sr Sr", "tags": "0000010110110111001010101011001011000011011001010110110111100001101001002212221211111122212121211221211122121112221111221221121112222221122122111111111111111111", "positions_angstrom": [[2.89, 8.423, 5.741], [7.888, 6.806, 6.089], [8.286, 2.009, 7.067], [9.665, 8.575, 5.593], [4.387, 8.602, 5.165], [0.043, 1.126, 16.324], [6.776, 9.222, 8.622], [4.326, 3.828, 9.579], [2.825, 10.494, 12.366], [8.072, 8.752, 7.758], [2.277, 1.307, 11.711], [9.288, 5.946, 13.626], [1.938, 3.24, 6.808], [7.103, 0.068, 9.418], [9.581, 4.881, 10.963], [9.026, 5.959, 9.89], [1.843, 8.073, 8.282], [3.144, 2.26, 6.328], [9.443, 4.708, 12.638], [1.388, 6.0, 6.283], [6.144, 2.245, 10.48], [4.971, 0.527, 5.576], [5.424, 9.272, 13.64], [1.742, 9.541, 5.384], [7.474, 6.117, 10.445], [8.966, 5.626, 8.277], [9.883, 7.303, 10.068], [6.505, 7.346, 10.95], [0.643, 9.047, 7.741], [0.4, 2.81, 6.504], [10.157, 0.857, 10.136], [2.182, 4.626, 6.045], [10.184, 9.771, 10.334], [5.261, 6.658, 11.658], [7.006, 9.18, 5.33], [5.868, 2.868, 6.02], [1.496, 6.551, 7.814], [10.315, 5.756, 5.985], [0.402, 8.359, 10.765], [6.107, 8.153, 9.606], [8.16, 8.385, 6.164], [7.217, 1.021, 10.687], [1.561, 1.736, 16.6], [10.125, 0.452, 6.113], [8.85, 5.644, 6.654], [2.949, 1.848, 10.306], [0.329, 9.528, 6.203], [1.868, 8.233, 9.891], [4.987, 1.571, 8.079], [8.761, 1.501, 10.719], [2.908, 5.084, 13.398], [9.874, 1.693, 7.085], [0.679, 1.411, 11.284], [6.813, 0.472, 12.12], [2.157, 7.042, 5.305], [7.308, 8.386, 11.886], [6.851, 9.535, 12.972], [2.11, 4.282, 10.969], [8.191, 3.684, 12.903], [5.635, 9.435, 7.495], [4.702, 1.822, 6.487], [6.578, 3.609, 8.381], [3.113, 8.473, 7.358], [1.974, 4.073, 12.62], [0.385, 3.939, 12.995], [1.97, 3.516, 8.393], [2.749, 3.393, 9.799], [10.328, 1.296, 8.57], [8.047, 4.34, 6.19], [5.439, 2.749, 9.098], [7.188, 3.207, 6.912], [5.518, 9.542, 5.882], [3.478, 2.09, 22.007], [10.477, 0.62, 23.4], [1.754, 7.349, 18.091], [6.973, 2.089, 22.011], [5.222, 4.577, 23.777], [5.228, 7.018, 23.828], [5.209, 9.019, 20.108], [5.229, 9.826, 23.773], [1.564, 0.632, 19.638], [10.072, 5.747, 17.838], [8.713, 8.664, 20.132], [3.318, 9.897, 19.714], [2.518, 2.497, 12.854], [10.4, 4.783, 19.614], [10.474, 4.618, 21.82], [10.472, 7.341, 22.014], [10.482, 9.869, 21.816], [8.804, 0.692, 19.93], [1.73, 9.824, 23.771], [5.24, 7.346, 18.259], [3.474, 4.618, 21.821], [3.533, 4.861, 19.676], [10.475, 2.092, 22.014], [6.96, 4.798, 19.657], [1.693, 8.672, 20.19], [3.475, 7.339, 22.017], [8.723, 4.577, 23.775], [8.704, 5.926, 19.954], [6.98, 7.337, 22.008], [1.998, 2.258, 18.544], [8.718, 7.286, 18.284], [1.898, 3.45, 20.195], [1.729, 1.765, 23.823], [3.478, 0.619, 23.398], [5.294, 2.308, 17.93], [8.721, 7.022, 23.835], [8.083, 9.766, 13.981], [10.499, 8.429, 18.25], [8.618, 3.385, 20.116], [3.481, 9.864, 21.816], [6.976, 5.871, 23.404], [8.724, 3.207, 22.302], [7.13, 3.45, 17.949], [3.374, 8.691, 18.142], [3.516, 3.566, 18.02], [5.262, 3.444, 20.05], [6.974, 0.622, 23.402], [8.725, 8.457, 22.299], [3.881, 1.083, 18.777], [1.723, 4.574, 23.776], [8.729, 9.83, 23.768], [5.244, 6.024, 19.938], [8.686, 2.105, 18.456], [1.725, 8.455, 22.299], [6.786, 0.915, 18.363], [6.975, 8.639, 18.24], [6.958, 6.068, 18.053], [5.223, 1.77, 23.83], [5.224, 3.209, 22.302], [5.228, 8.455, 22.301], [1.719, 7.016, 23.829], [6.976, 9.867, 21.819], [10.47, 5.87, 23.405], [7.106, 9.952, 19.729], [0.046, 3.07, 18.458], [1.726, 3.207, 22.3], [3.472, 5.869, 23.407], [1.62, 5.894, 19.608], [8.723, 1.77, 23.829], [6.976, 4.615, 21.82], [10.435, 9.904, 19.632], [10.006, 0.484, 17.751], [6.05, 4.403, 11.926], [1.679, 7.151, 16.155], [3.516, 5.689, 15.734], [4.932, 1.842, 16.11], [3.543, 6.148, 18.076], [8.571, 7.473, 16.289], [9.317, 2.218, 16.098], [0.822, 8.173, 12.268], [5.192, 7.324, 16.308], [8.543, 5.022, 15.968], [0.27, 0.186, 15.03], [9.209, 1.459, 13.57], [3.366, 8.12, 12.319], [6.734, 9.116, 15.91], [10.244, 8.087, 14.641], [3.159, 0.827, 14.903]]}, "structure_after_r2SCAN": {"cell_angstrom": [10.5, 10.5, 29.0], "elements": "Si O O O O Si Si O O O Si O Si O O Si Si O Si Si O O O O O O O Si O O Si O O O O O O O Si O Si Si O O Si O Si O O O O Si O O O O Si O O O Si O O Si O O Si O O Si Si Si O Hf Hf O O O O O O O O Hf O Hf O O O O O Hf O Hf O Hf O O O O O Hf Hf O O Hf Hf O O O O O Hf Hf O O O O Hf Hf O O O O Hf Hf O O O O Hf Hf O O Hf Hf O Hf Hf O O O Hf O Sr O Sr O O O O O O Sr O Sr Sr Sr Sr Sr", "tags": "0000010110110111001010101011001011000011011001010110110111100001101001002212221211111122212121211221211122121112221111221221121112222221122122111111111111111111", "positions_angstrom": [[2.89, 8.423, 5.741], [7.888, 6.806, 6.089], [8.286, 2.009, 7.067], [9.665, 8.575, 5.593], [4.387, 8.602, 5.165], [-0.025, 1.057, 16.114], [6.776, 9.222, 8.622], [4.316, 3.82, 9.571], [2.823, 10.434, 12.304], [8.072, 8.752, 7.758], [2.28, 1.253, 11.663], [9.253, 5.921, 13.472], [1.938, 3.24, 6.808], [7.064, 0.073, 9.408], [9.602, 4.787, 10.881], [9.034, 5.923, 9.886], [1.843, 8.073, 8.282], [3.144, 2.26, 6.328], [9.433, 4.646, 12.548], [1.388, 6.0, 6.283], [6.147, 2.264, 10.485], [4.971, 0.527, 5.576], [5.412, 9.186, 13.472], [1.742, 9.541, 5.384], [7.489, 6.07, 10.439], [8.966, 5.626, 8.277], [9.899, 7.259, 10.073], [6.505, 7.298, 10.888], [0.643, 9.047, 7.741], [0.4, 2.81, 6.504], [10.151, 0.825, 10.12], [2.182, 4.626, 6.045], [10.158, 9.738, 10.322], [5.268, 6.624, 11.62], [7.006, 9.18, 5.33], [5.868, 2.868, 6.02], [1.496, 6.551, 7.814], [10.315, 5.756, 5.985], [0.401, 8.334, 10.76], [6.111, 8.093, 9.534], [8.16, 8.385, 6.164], [7.21, 1.034, 10.667], [1.472, 1.704, 16.377], [10.125, 0.452, 6.113], [8.85, 5.644, 6.654], [2.96, 1.808, 10.266], [0.329, 9.528, 6.203], [1.861, 8.235, 9.882], [4.987, 1.571, 8.079], [8.757, 1.49, 10.677], [2.946, 5.034, 13.28], [9.874, 1.693, 7.085], [0.686, 1.377, 11.242], [6.828, 0.472, 12.097], [2.157, 7.042, 5.305], [7.329, 8.385, 11.75], [6.854, 9.488, 12.86], [2.068, 4.236, 10.926], [8.178, 3.633, 12.837], [5.635, 9.435, 7.495], [4.702, 1.822, 6.487], [6.578, 3.609, 8.381], [3.113, 8.473, 7.358], [1.961, 4.02, 12.567], [0.38, 3.906, 12.958], [1.97, 3.516, 8.393], [2.75, 3.356, 9.785], [10.328, 1.296, 8.57], [8.047, 4.34, 6.19], [5.44, 2.754, 9.103], [7.188, 3.207, 6.912], [5.518, 9.542, 5.882], [3.357, 1.959, 21.757], [10.357, 0.488, 23.15], [1.64, 7.255, 17.902], [6.853, 1.958, 21.762], [5.102, 4.446, 23.527], [5.108, 6.887, 23.578], [5.087, 8.882, 19.84], [5.109, 9.695, 23.523], [1.461, 0.526, 19.404], [9.969, 5.63, 17.636], [8.6, 8.55, 19.88], [3.206, 9.805, 19.452], [2.503, 2.45, 12.795], [10.293, 4.65, 19.396], [10.354, 4.486, 21.57], [10.351, 7.21, 21.765], [10.362, 9.737, 21.566], [8.689, 0.568, 19.675], [1.61, 9.692, 23.521], [5.127, 7.237, 18.084], [3.354, 4.487, 21.572], [3.407, 4.761, 19.473], [10.355, 1.961, 21.764], [6.856, 4.684, 19.436], [1.589, 8.558, 19.916], [3.355, 7.207, 21.768], [8.603, 4.446, 23.526], [8.596, 5.809, 19.744], [6.859, 7.205, 21.759], [1.9, 2.156, 18.324], [8.606, 7.164, 18.09], [1.777, 3.344, 19.954], [1.609, 1.634, 23.574], [3.358, 0.488, 23.148], [5.195, 2.26, 17.706], [8.601, 6.89, 23.585], [8.062, 9.67, 13.895], [10.372, 8.332, 17.985], [8.497, 3.257, 19.874], [3.361, 9.732, 21.567], [6.855, 5.74, 23.154], [8.603, 3.076, 22.052], [7.045, 3.36, 17.701], [3.251, 8.624, 17.87], [3.388, 3.509, 17.788], [5.146, 3.317, 19.781], [6.854, 0.49, 23.153], [8.605, 8.326, 22.05], [3.756, 0.976, 18.446], [1.603, 4.442, 23.526], [8.609, 9.699, 23.518], [5.141, 5.904, 19.736], [8.571, 1.99, 18.225], [1.604, 8.323, 22.05], [6.646, 0.829, 18.144], [6.872, 8.535, 18.004], [6.842, 5.969, 17.86], [5.103, 1.639, 23.58], [5.104, 3.078, 22.052], [5.108, 8.324, 22.051], [1.599, 6.884, 23.58], [6.856, 9.736, 21.569], [10.35, 5.738, 23.156], [6.992, 9.845, 19.486], [-0.067, 2.955, 18.231], [1.606, 3.076, 22.05], [3.352, 5.738, 23.157], [1.488, 5.791, 19.408], [8.603, 1.638, 23.579], [6.856, 4.483, 21.571], [10.326, 9.794, 19.385], [9.929, 0.385, 17.512], [5.978, 4.386, 12.056], [1.594, 6.988, 15.97], [3.384, 5.411, 15.679], [4.856, 2.01, 15.827], [3.419, 6.092, 17.94], [8.456, 7.306, 16.086], [9.243, 2.134, 15.868], [0.824, 8.142, 12.257], [5.062, 7.123, 16.121], [8.534, 4.874, 15.787], [0.238, 0.117, 14.83], [9.117, 1.375, 13.464], [3.36, 8.012, 12.415], [6.648, 8.84, 15.689], [10.208, 8.026, 14.567], [3.111, 0.766, 14.8]]}, "run_times": ["melt and quench of 2 cells with the learned potential PET-MAD, 64 runs (160 atoms): 2,060 to 5,392 s each on 4 vCPUs (AMD EPYC, Intel Xeon).", "r²SCAN relaxation, 127 runs (160 atoms): 83 to 706 s each on 16 vCPUs (AMD EPYC, Intel Xeon).", "HSE06 single point, 4 runs (160 atoms): 406 to 810 s each on 16 vCPUs (AMD EPYC, Intel Xeon)."]}